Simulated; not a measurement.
{"formula": "FrTlSb", "space_group": "C2/m", "property": "spin–orbit splittings at the band edges", "method": {"name": "r²SCAN with spin–orbit coupling", "program": "dft", "known_error": "In our tests on 11 semiconductors with no atom heavier than tellurium, r²SCAN's split-off energies were typically 5% under the measured ones (in Carrier and Wei, arXiv:cond-mat/0403409), while its gaps are usually too narrow, and its spin splittings have had only one test against measurement (Sakano et al., arXiv:1205.3005)."}, "notes": ["The bands, and so the gap, were made self-consistent with spin–orbit coupling, with no atom moved.", "The crystal has an inversion, which with time reversal keeps every level twofold, so no band's spins are split.", "Coordinates of k are in the reciprocal axes of the conventional cell.", "The remaining notes are on the crystal's structure and ground state.", "Nearly all the compounds of Fr from which the hull is built are copies of like elements' compounds, so a missing competing phase is likelier than usual."], "caution": "The crystal's structure or ground state is in some doubt; see the notes after the results.", "structure": {"cell": {"a": 9.012, "b": 13.801, "c": 4.82, "beta": 119.83}, "sites": [["Fr", "4g", 0, 0.159, 0], ["Tl", "4h", 0, 0.3747, 0.5], ["Sb", "4i", 0.3188, 0, 0.7851]], "relaxed_in": "r²SCAN+rVV10", "starting_structure": "a guess, made by putting other elements into another crystal's structure, with its cell estimated from like compounds, by learned potentials and a fit to DFT's volumes"}, "values": {"r²SCAN_gap_without_the_coupling_eV": 0.41, "r²SCAN_gap_with_the_coupling_eV": 0.4, "valence_top_at": "zone-boundary point k = (0, 0, 0.5)", "conduction_bottom_at": "near k = (0.57, 0, −0.07)", "valence_spin_splitting_meV": 0, "valence_spin_splitting_coefficient_α_eV_Å": 0, "conduction_spin_splitting_meV": 0, "conduction_spin_splitting_coefficient_α_eV_Å": 0}, "ground_state": {"method": "r²SCAN+rVV10", "program": "dft", "energy_above_hull_meV_per_atom": 25, "magnetic_order": "none"}, "notes_on_the_results": {"notes": ["Without the coupling, neither edge is a threefold level that lies clear of the other bands, so no split-off energy is given.", "The remaining notes are on the crystal's structure and ground state.", "In r²SCAN+rVV10, a gap as narrow as this crystal's is often half the real one, or less."]}, "run_times": {"this_property": ["r²SCAN single point, 2 runs (6 atoms): 14 s (45 k-points) and 40 s (144 k-points) on 4 vCPUs (Intel Xeon).", "r²SCAN single point with band energies (6 atoms, 96 k-points, bands at 168 k-points): 17 s on 16 vCPUs (Intel Xeon).", "r²SCAN single point with band energies, 2 runs (6 atoms, 96 k-points): 12 s (bands at 45 k-points) and 54 s (bands at 83 k-points) on 4 vCPUs.", "r²SCAN+SOC single point with band energies (6 atoms, 60 k-points, with a search for the band edges over many further k-points): 7.6 min on 16 vCPUs (Intel Xeon).", "Together these used 2.2 vCPU-hours."]}}